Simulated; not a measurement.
{"formula": "Pd6Sn2As", "space_group": "P-62m", "property": "phonon-limited electrical resistivity", "method": {"name": "Harmonic phonons and their coupling to the electrons by linear response in PBEsol, with spin–orbit coupling, and then the Boltzmann equation, whose result our own script scales to the converged plasma energy", "program": "dft", "known_error": "In our tests on 16 heavy metals it gave 0.6 to 1.3 times the measured resistivities, and typically 0.85 times."}, "notes": ["The mesh of phonons stands for a supercell 13 Å wide. The electrons' smearing of 0.4 eV, with which the phonons were calculated, can hide a weak charge-density wave. For the sums over the Fermi surface, the phonons and their coupling were interpolated onto a much denser mesh.", "The resistivity that is given without an axis is the inverse of the conductivity's mean over directions, the mean free path is a mean too, and the plasma energy a root mean square.", "In our tests on 19 superconductors, which were without spin–orbit coupling, λ in PBEsol missed the value inferred from experiment by a factor of 1.4 on average.", "It's in PBEsol since we don't run r²SCAN's linear response with spin–orbit coupling."], "caution": "Some of these results are doubtful; see the notes after them.", "structure": {"cell": {"a": 7.058, "c": 3.45}, "sites": [["Pd", "3f", 0.2602, 0, 0], ["Pd", "3g", 0.6155, 0, 0.5], ["Sn", "2c", "1/3", "2/3", 0], ["As", "1b", 0, 0, 0.5]], "relaxed_in": "r²SCAN", "starting_structure": "a calculated one from the Alexandria database"}, "values": {"resistivity_300K_microohm_cm": 18, "resistivity_by_axis_300K_microohm_cm": {"a": 18, "c": 17}, "resistivity_rise_300K_percent_per_K": 0.34, "resistivity_77K_microohm_cm": 3.8, "resistivity_of_8nm_wire_along_best_of_three_axes_300K_microohm_cm": 45, "current_weighted_mean_free_path_300K_nm": 15, "drude_lifetime_300K_fs": 18, "electronic_thermal_conductivity_by_wiedemann_franz_300K_W_per_m_K": 41, "plasma_energy_eV": 3.9, "plasma_energy_by_axis_eV": {"a": 3.8, "c": 4.2}, "root_mean_square_fermi_speed_1e6_m_per_s": 0.71, "states_of_both_spins_at_fermi_level_per_eV_per_atom": 0.19, "electron_phonon_coupling_lambda": 0.24, "transport_electron_phonon_coupling": 0.24, "phonon_energy_below_which_half_of_the_transport_coupling_lies_meV": 8.0, "phonon_energy_below_which_half_of_the_resistivity_at_77K_lies_meV": 6.6}, "ground_state": {"method": "r²SCAN", "program": "dft", "energy_above_hull_meV_per_atom": 0, "magnetic_order": "none"}, "notes_on_the_results": {"notes": ["The values aren't for the structure given, but for the one to which it relaxes again in PBEsol without spin–orbit coupling, where its volume is 2.7% smaller and its cell's proportions change by 5%.", "In μΩ cm, the resistivity is 1207 times the transport coupling, λ_tr, over the square of the plasma energy in eV, times 0.98 for how fully 300 K excites the phonons, and times 0.96 for the rest: the current favours the states that scatter least, and the bands change within kT of the Fermi level. The rise with temperature and the value at 77 K are by Ziman's formula, which at 77 K lay 10 to 80% above the full Boltzmann equation in our tests.", "The wire is a square one along c, the best of three directions at right angles, whose walls scatter every electron diffusely. Wires in other directions may differ: in our two tests on cubic metals, they gave up to 7% more in NiAl, and about twice as much in ReO₃.", "The mean free path isn't scaled to the converged plasma energy, and its convergence with the mesh for the Fermi surface wasn't checked. With an eighth of the points on the mesh for the Fermi surface, the resistivity comes out 3% lower, and changes by up to 4% along single directions, and the wire's differs by under 1%. The full mesh's density of states is within 3% of the converged one. The phonons' own mesh wasn't refined."]}, "run_times": {"this_property": ["PBEsol single point, 2 runs (9 atoms): 8 s (112 k-points) and 25 s (735 k-points) on 4 vCPUs (Intel Xeon).", "PBEsol relaxation (9 atoms, 297 k-points, 9 steps): 36 s on 4 vCPUs (Intel Xeon).", "PBEsol+SOC DFPT electron–phonon coupling with its ground state, Boltzmann resistivity and Eliashberg equations (9 atoms, 432 k-points, 16-point q-mesh, 3,456-point fine k- and q-mesh): 49 min on 60 vCPUs (Intel Xeon).", "Together these used 49 vCPU-hours."]}}